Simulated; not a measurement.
{"material": "amorphous SiO₂/largely crystalline HfO₂ with an oxide layer of 75% Sc and 25% Ge", "family": "dipole layers between amorphous silica and largely crystalline hafnia", "design": {"dopant": "Ge", "codopant": "Sc", "share": 75}, "added_cations_1e14_per_cm2": {"Ge": 1.81, "Sc": 5.44}, "method": "Learned potentials made this structure. NEP89 quenched the two films, and PET-MAD relaxed them, and then, with every mass set to 25 u, melted the middle of the stack at 5000 K, held it at 3200 K for 4.5 ps, cooled it to 1400 K in 9 ps and then to 100 K, and relaxed it. r²SCAN at 500 eV (PAW, Γ point, dipole correction) then relaxed it for up to 12 steps, towards 0.12 eV/Å. Atoms tagged 0 stayed where the potentials put them, and those tagged 2 moved as one body. The undoped stacks' and crystalline oxides' values were calculated beforehand in the DFT code, with the same PAW files. A threshold shift is the vacuum step of a blank, which is the same stack with a layer of HfO₂, less this stack's.", "check_against_measurements": "This method missed its check: for six elements, differences between mean shifts were 0.32 V off, where 0.25 was allowed and predicting no change gives 0.44. That supports a large change's direction, and not its size. The other quantities are unchecked. No measured shift was compared for Ge. Measured with Sc alone, in other stacks: −0.05 V for a whole film of its oxide, with fixed charge taken out (Adachi et al., ECS Transactions 11(4), 157, 2007).", "limits": "There is no silicon channel, gate metal or fixed charge, and the layer was put at the interface by hand. The potentials have no explicit long-range electrostatics. PET-MAD's energies favour large dipoles more than r²SCAN's do, so it probably exaggerates differences between layers. The slab's free faces can set its gap. The melt's height is fixed by an assumed volume for each oxide, which the added thickness mostly repeats.", "note": "This is one small glass. Its step scatters from glass to glass by 0.6 to 1.2 V, depending on the layer, so only the mean of many is a prediction. A state's shares are as the DFT code divides it among the atoms, and another division would give other shares.", "zero_of_the_shifts": "The blank only adds HfO₂ to HfO₂, which should shift nothing, yet its vacuum step lies 0.26 ± 0.05 V from that of the stack with no layer, for an unknown cause. So the zero of these shifts is unsure by about that much, and those from the blank were mostly more negative than the measured ones. This layer's mean shift is negative from the blank and positive from the stack with no layer, so the calculation doesn't show which way it moves a threshold.", "threshold_shift_of_all_cells_V": {"mean": -0.05, "standard_error": 0.074, "cells": 128, "mean_from_the_stack_with_no_layer": 0.215}, "r2SCAN": {"vacuum_step_hafnia_less_silica_eV": -1.879, "slab_gap_eV": 3.94, "highest_filled_state_shares": {"O": 0.95, "Si": 0.02, "Hf": 0.02, "Sc": 0.02, "Ge": 0.0}, "lowest_empty_state_shares": {"O": 0.39, "Si": 0.0, "Hf": 0.6, "Sc": 0.0, "Ge": 0.0}, "threshold_shift_V": 0.514, "largest_force_left_eV_per_angstrom": 0.096, "dopants": {"Ge": {"effective_coordination_number": 3.99, "oxygen_bond_angstrom": 1.753, "share_of_its_oxygens_on_Si": 0.12, "share_of_its_oxygens_on_Hf": 0.88}, "Sc": {"effective_coordination_number": 5.17, "oxygen_bond_angstrom": 2.082, "share_of_its_oxygens_on_Si": 0.3, "share_of_its_oxygens_on_Hf": 0.74}}, "Si_O_Si_bridges": 41, "oxygens_on_one_Si": 14, "O_O_bonds": 0}, "structure_from_the_learned_potentials": {"cell_angstrom": [10.5, 10.5, 29.0], "elements": "O O O O O Si Si O Si Si Si Si O O O O O O Si O O O Si O Si Si O Si Si O O O O O O Si O O O O Si O O O O Si Si Si O O O Si Si Si O O O O O O O Si O O O Si O O Si Si O O Hf O O O Hf Hf O O O O Hf O O Hf O O Hf O Hf O O O Hf O O O O O Hf Hf O O O O O O O Hf O O O O O O O Hf Hf Hf Hf O O O O O Hf O O Hf Hf O O Hf Hf O O Hf Hf O Hf Hf O O Sc O O O O Sc Sc Sc O O Ge Ge O O O Sc O O Sc O O", "tags": "000111011101001011000011101100111010001100010100101011000010011110001111122112112121112111222211122221122222211211121122211122222212112112111221111111111111111111111", "positions_angstrom": [[0.65, 7.372, 8.716], [7.923, 1.244, 8.945], [8.606, 9.774, 5.932], [8.81, 1.948, 13.122], [2.065, 10.493, 11.595], [7.516, 6.852, 10.106], [7.054, 9.508, 6.374], [6.248, 7.648, 10.624], [7.872, 2.842, 9.27], [4.943, 7.733, 11.596], [3.577, 5.791, 7.307], [1.088, 9.282, 12.16], [9.646, 9.429, 8.239], [1.666, 3.479, 5.38], [8.876, 7.677, 10.218], [0.365, 2.667, 7.478], [6.3, 3.811, 12.47], [3.651, 7.3, 10.654], [6.63, 6.561, 7.11], [2.725, 1.775, 7.001], [2.504, 6.864, 6.708], [7.392, 6.573, 8.554], [8.872, 1.492, 11.529], [1.925, 2.511, 10.925], [6.116, 0.554, 14.316], [6.426, 0.661, 8.682], [5.582, 0.487, 10.046], [6.218, 4.362, 10.947], [10.016, 9.482, 6.671], [9.395, 3.806, 5.607], [8.69, 2.891, 10.673], [7.465, 5.416, 10.85], [5.181, 9.299, 11.991], [0.58, 0.2, 6.488], [4.953, 10.207, 15.08], [1.262, 1.297, 7.491], [8.175, 3.65, 7.92], [7.003, 2.709, 5.681], [6.381, 3.283, 9.755], [1.792, 8.108, 13.017], [0.353, 3.848, 6.331], [1.536, 0.612, 8.92], [5.041, 6.431, 7.398], [10.474, 9.824, 13.228], [3.737, 4.37, 6.561], [2.818, 2.926, 19.066], [5.783, 1.675, 5.99], [3.136, 2.977, 5.996], [5.747, 1.021, 12.805], [4.432, 2.27, 5.263], [10.274, 0.973, 10.937], [7.929, 3.869, 6.333], [3.314, 5.73, 10.306], [1.362, 1.035, 10.55], [6.676, 9.743, 7.947], [6.801, 7.912, 6.205], [5.627, 1.62, 7.624], [6.175, 0.134, 5.548], [4.928, 6.836, 12.93], [0.434, 5.36, 6.948], [0.163, 8.031, 6.255], [10.124, 8.383, 9.457], [0.448, 8.856, 10.735], [4.753, 5.008, 10.694], [3.514, 3.635, 12.901], [0.928, 6.899, 7.161], [2.892, 5.455, 8.738], [7.207, 5.324, 6.223], [6.085, 0.08, 11.532], [2.147, 3.659, 12.093], [2.152, 5.08, 11.237], [3.486, 7.194, 15.595], [4.326, 2.234, 16.079], [1.545, 0.186, 21.724], [10.289, 8.291, 23.734], [6.708, 6.663, 20.018], [7.142, 2.714, 18.123], [3.292, 1.602, 22.208], [1.535, 0.939, 17.903], [1.554, 6.115, 17.765], [6.794, 0.232, 23.679], [10.342, 0.899, 15.961], [10.29, 6.851, 22.211], [3.429, 4.183, 19.886], [10.302, 1.02, 19.946], [10.329, 2.311, 17.859], [5.041, 7.965, 21.921], [0.816, 8.745, 18.982], [1.683, 10.305, 19.639], [8.527, 1.205, 17.888], [5.042, 9.438, 23.309], [8.553, 5.437, 21.725], [3.292, 0.233, 23.681], [8.538, 7.963, 21.923], [1.677, 5.481, 19.66], [3.229, 1.596, 19.904], [3.25, 6.652, 20.127], [6.788, 8.291, 23.737], [5.041, 2.717, 21.917], [6.793, 5.482, 23.68], [5.042, 4.188, 23.308], [8.099, 5.83, 15.92], [9.024, 3.512, 18.857], [10.294, 5.482, 23.684], [3.292, 5.483, 23.682], [3.292, 8.293, 23.735], [8.553, 0.185, 21.725], [1.544, 5.435, 21.725], [10.294, 0.231, 23.682], [10.228, 7.437, 17.946], [1.238, 3.412, 19.099], [8.542, 2.714, 21.922], [3.487, 9.575, 19.695], [8.422, 6.282, 17.963], [4.666, 6.01, 17.737], [1.541, 7.964, 21.924], [7.604, 3.878, 16.547], [3.163, 5.435, 16.542], [3.29, 6.853, 22.21], [6.789, 6.852, 22.211], [1.542, 9.438, 23.31], [0.388, 3.447, 16.312], [6.721, 5.26, 14.554], [4.258, 4.151, 15.424], [5.046, 0.19, 21.724], [10.294, 3.041, 23.732], [8.542, 9.437, 23.31], [6.79, 3.042, 23.733], [1.545, 2.714, 21.92], [1.544, 4.187, 23.309], [8.462, 0.05, 19.575], [3.294, 3.042, 23.734], [5.365, 1.55, 17.758], [5.004, 5.533, 19.616], [6.791, 1.604, 22.209], [6.736, 9.404, 19.772], [8.788, 8.879, 18.374], [8.545, 4.187, 23.309], [5.145, 0.034, 19.352], [6.879, 1.417, 19.982], [5.075, 8.392, 15.921], [10.293, 1.601, 22.208], [5.043, 5.438, 21.723], [5.278, 9.098, 17.722], [7.529, 3.504, 14.114], [1.59, 9.133, 16.076], [6.138, 2.054, 15.031], [6.473, 4.156, 19.328], [0.887, 3.524, 13.173], [9.31, 0.345, 14.313], [6.992, 7.943, 18.353], [1.401, 7.575, 14.838], [7.474, 10.239, 14.518], [3.286, 3.266, 17.544], [1.49, 0.333, 16.189], [0.448, 4.228, 14.727], [9.258, 4.706, 14.513], [10.291, 6.308, 19.886], [1.638, 5.504, 14.998], [4.875, 4.943, 13.539], [9.925, 7.091, 15.958], [7.743, 0.27, 11.432], [8.345, 5.189, 19.669], [2.725, 1.301, 15.453], [6.799, 7.466, 16.218]]}, "structure_after_r2SCAN": {"cell_angstrom": [10.5, 10.5, 29.0], "elements": "O O O O O Si Si O Si Si Si Si O O O O O O Si O O O Si O Si Si O Si Si O O O O O O Si O O O O Si O O O O Si Si Si O O O Si Si Si O O O O O O O Si O O O Si O O Si Si O O Hf O O O Hf Hf O O O O Hf O O Hf O O Hf O Hf O O O Hf O O O O O Hf Hf O O O O O O O Hf O O O O O O O Hf Hf Hf Hf O O O O O Hf O O Hf Hf O O Hf Hf O O Hf Hf O Hf Hf O O Sc O O O O Sc Sc Sc O O Ge Ge O O O Sc O O Sc O O", "tags": "000111011101001011000011101100111010001100010100101011000010011110001111122112112121112111222211122221122222211211121122211122222212112112111221111111111111111111111", "positions_angstrom": [[0.65, 7.372, 8.716], [7.923, 1.244, 8.945], [8.606, 9.774, 5.932], [8.829, 2.034, 13.083], [2.101, 10.612, 11.568], [7.544, 6.881, 10.101], [7.054, 9.508, 6.374], [6.308, 7.709, 10.648], [7.861, 2.845, 9.246], [4.953, 7.841, 11.543], [3.577, 5.791, 7.307], [1.188, 9.345, 12.067], [9.646, 9.429, 8.239], [1.666, 3.479, 5.38], [8.917, 7.68, 10.227], [0.365, 2.667, 7.478], [6.315, 3.828, 12.4], [3.72, 7.383, 10.529], [6.63, 6.561, 7.11], [2.725, 1.775, 7.001], [2.504, 6.864, 6.708], [7.392, 6.573, 8.554], [8.884, 1.584, 11.504], [1.94, 2.608, 10.831], [6.072, 0.832, 14.233], [6.426, 0.661, 8.682], [5.586, 0.524, 10.036], [6.257, 4.39, 10.9], [10.016, 9.482, 6.671], [9.395, 3.806, 5.607], [8.701, 2.95, 10.622], [7.497, 5.443, 10.83], [5.221, 9.39, 11.984], [0.58, 0.2, 6.488], [4.846, 10.508, 14.898], [1.262, 1.297, 7.491], [8.175, 3.65, 7.92], [7.003, 2.709, 5.681], [6.371, 3.31, 9.71], [2.005, 8.176, 12.784], [0.353, 3.848, 6.331], [1.536, 0.612, 8.92], [5.041, 6.431, 7.398], [10.628, 9.696, 13.306], [3.737, 4.37, 6.561], [2.722, 3.362, 18.754], [5.783, 1.675, 5.99], [3.136, 2.977, 5.996], [5.759, 1.196, 12.692], [4.432, 2.27, 5.263], [10.302, 1.048, 10.972], [7.929, 3.869, 6.333], [3.363, 5.804, 10.276], [1.375, 1.122, 10.516], [6.676, 9.743, 7.947], [6.801, 7.912, 6.205], [5.627, 1.62, 7.624], [6.175, 0.134, 5.548], [4.846, 6.983, 12.89], [0.434, 5.36, 6.948], [0.163, 8.031, 6.255], [10.137, 8.402, 9.445], [0.451, 8.981, 10.68], [4.796, 5.084, 10.716], [3.524, 3.566, 12.892], [0.928, 6.899, 7.161], [2.892, 5.455, 8.738], [7.207, 5.324, 6.223], [6.115, 0.165, 11.518], [2.19, 3.707, 12.035], [2.251, 5.17, 11.26], [3.255, 7.675, 15.383], [4.146, 2.561, 15.761], [1.467, 0.645, 21.388], [10.211, 8.75, 23.398], [6.646, 7.124, 19.673], [7.026, 3.12, 17.821], [3.214, 2.061, 21.872], [1.372, 1.318, 17.655], [1.454, 6.555, 17.439], [6.716, 0.691, 23.343], [10.224, 1.246, 15.663], [10.212, 7.31, 21.875], [3.378, 4.644, 19.488], [10.211, 1.505, 19.658], [10.219, 2.751, 17.617], [4.963, 8.424, 21.585], [0.645, 9.169, 18.878], [1.606, 10.718, 19.368], [8.441, 1.634, 17.584], [4.964, 9.898, 22.973], [8.475, 5.896, 21.389], [3.214, 0.692, 23.345], [8.46, 8.422, 21.587], [1.574, 5.925, 19.334], [3.131, 2.05, 19.614], [3.157, 7.097, 19.794], [6.71, 8.75, 23.401], [4.963, 3.176, 21.581], [6.715, 5.94, 23.344], [4.964, 4.647, 22.972], [8.073, 6.221, 15.594], [8.915, 3.94, 18.593], [10.216, 5.941, 23.348], [3.214, 5.942, 23.346], [3.214, 8.752, 23.399], [8.475, 0.644, 21.389], [1.466, 5.894, 21.389], [10.216, 0.69, 23.346], [10.223, 7.97, 17.557], [1.149, 3.859, 18.831], [8.464, 3.173, 21.586], [3.412, 10.014, 19.327], [8.424, 6.742, 17.616], [4.568, 6.492, 17.384], [1.463, 8.423, 21.588], [7.651, 4.202, 16.232], [3.042, 5.869, 16.223], [3.212, 7.312, 21.874], [6.711, 7.311, 21.875], [1.464, 9.897, 22.974], [0.354, 3.82, 16.07], [6.719, 5.507, 14.274], [4.201, 4.534, 15.222], [4.968, 0.648, 21.388], [10.216, 3.5, 23.396], [8.464, 9.896, 22.974], [6.712, 3.502, 23.398], [1.467, 3.173, 21.585], [1.466, 4.646, 22.974], [8.411, 0.48, 19.248], [3.216, 3.501, 23.398], [5.236, 1.957, 17.462], [4.924, 6.021, 19.261], [6.713, 2.063, 21.873], [6.709, 9.842, 19.447], [8.744, 9.366, 17.959], [8.467, 4.646, 22.973], [5.088, 0.441, 19.014], [6.81, 1.863, 19.653], [4.967, 8.683, 15.681], [10.215, 2.06, 21.872], [4.965, 5.897, 21.387], [5.245, 9.474, 17.44], [7.58, 3.726, 14.043], [1.125, 9.354, 16.125], [6.062, 2.348, 14.89], [6.376, 4.638, 18.933], [0.88, 3.65, 13.041], [9.276, 0.366, 14.175], [6.986, 8.385, 18.002], [1.211, 7.944, 14.557], [7.399, 10.488, 14.52], [3.11, 3.58, 17.201], [1.305, 0.588, 16.019], [0.404, 4.537, 14.47], [9.243, 5.027, 14.207], [10.213, 6.761, 19.572], [1.556, 5.857, 14.687], [4.885, 5.055, 13.338], [9.813, 7.462, 15.556], [7.783, 0.321, 11.443], [8.285, 5.66, 19.324], [2.617, 1.41, 15.26], [6.717, 7.79, 15.904]]}, "run_times": ["melt and quench of 2 cells with the learned potential PET-MAD, 64 runs (165 atoms): 1,991 to 5,880 s each on 4 vCPUs (AMD EPYC, Intel Xeon).", "r²SCAN relaxation, 128 runs (165 atoms): 129 to 1,307 s each on 16 vCPUs (AMD EPYC, Intel Xeon).", "HSE06 single point, 4 runs (165 atoms): 437 to 1,139 s each on 16 vCPUs (AMD EPYC, Intel Xeon)."]}